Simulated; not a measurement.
{"formula": "AlSb2O6", "space_group": "P321", "property": "electric field gradients and quadrupole couplings", "method": {"name": "r²SCAN", "program": "dft", "known_error": "In our tests on 74 crystals, 83 quadrupole couplings of various elements lay typically 10% from the measured ones, and within 25% four times in five, though small ones can be far off."}, "notes": ["The gradients are for atoms at rest. Vzz is the tensor's principal value of largest size. A coupling is the size of eQVzz/h, for the isotope's tabulated quadrupole moment Q (Stone, IAEA, INDC(NDS)-0833, 2021). A site's number counts its element's sites in the structure's order.", "Spin–orbit coupling is left out, which can move the gradients at and beside Sb. In our tests it moved some heavy elements' by next to nothing, and Bi's in Bi₂Se₃ by over half."], "caution": "Some of these results are doubtful; see the notes after them.", "values": {"sites": {"Al1": {"Vzz_1e21_V_per_m2": 0.07, "asymmetry": 0.0, "isotope": "27Al", "quadrupole_coupling_size_MHz": 0.254, "highest_NQR_line_MHz": 0.076}, "Al2": {"Vzz_1e21_V_per_m2": 0.71, "asymmetry": 0.0, "isotope": "27Al", "quadrupole_coupling_size_MHz": 2.51, "highest_NQR_line_MHz": 0.753}, "Sb1": {"Vzz_1e21_V_per_m2": 3.04, "asymmetry": 0.91, "Vzz_axis": "at right angles to c", "isotope": "121Sb", "quadrupole_coupling_size_MHz": 39.9, "highest_NQR_line_MHz": 10.7}, "Sb2": {"Vzz_1e21_V_per_m2": -3.19, "asymmetry": 0.39, "Vzz_axis": "at 59° to its shortest bond (to O)", "isotope": "121Sb", "quadrupole_coupling_size_MHz": 41.9, "highest_NQR_line_MHz": 12.2}, "O1": {"Vzz_1e21_V_per_m2": 10.7, "asymmetry": 0.95, "isotope": "17O", "quadrupole_coupling_size_MHz": 6.63, "highest_NQR_line_MHz": 1.77}, "O2": {"Vzz_1e21_V_per_m2": -10.5, "asymmetry": 0.9, "isotope": "17O", "quadrupole_coupling_size_MHz": 6.51, "highest_NQR_line_MHz": 1.75}, "O3": {"Vzz_1e21_V_per_m2": -10.7, "asymmetry": 0.92, "isotope": "17O", "quadrupole_coupling_size_MHz": 6.6, "highest_NQR_line_MHz": 1.77}}}, "structure": {"cell": {"a": 8.619, "c": 4.657}, "sites": [["Al", "1a", 0, 0, 0], ["Al", "2d", "1/3", "2/3", 0.4929], ["Sb", "3e", 0.364, 0, 0], ["Sb", "3f", 0.698, 0, 0.5], ["O", "6g", 0.0981, 0.2101, 0.2282], ["O", "6g", 0.1216, 0.5871, 0.2732], ["O", "6g", 0.2229, 0.4507, 0.715]], "relaxed_in": "r²SCAN", "starting_structure": "a calculated one from the Alexandria database"}, "ground_state": {"method": "r²SCAN", "program": "dft", "energy_above_hull_meV_per_atom": 110, "magnetic_order": "none"}, "notes_on_the_results": {"notes": ["By Löwdin's projections, Sb1's p orbital along the axis of Vzz holds 0.53 electrons, and the two across it 0.55 each on average; Sb2's p orbital along the axis of Vzz holds 0.58 electrons, and the two across it 0.58 each on average. These counts move charge from anions to cations, so they compare only between sites with like neighbours, and to about 0.03 electron. In our tests an imbalance of under 0.2 electron followed the gradient poorly.", "At Al1, Al2, O1, O2 and O3, a coarser mesh of k-points may change the gradient by up to a quarter, or by 0.04 × 10²¹ V/m² where it is small.", "Where the asymmetry is near 1, Vzz's sign and axis say little.", "The remaining notes are on the crystal's structure and ground state.", "The ground state's Fermi level lies about 2.2 eV above a gap of about 0.8 eV, with 3 electrons between them for every 27 atoms, and about 0.9 eV below a gap of about 0.3 eV, with 3 holes between them for every 27 atoms.", "By the formula's charges, its Sb has a partly filled s shell, so in the real crystal those ions may split into two valences and open a gap. In our tests BaBiO₃, SrBiO₃ and BiO₂ were metals with one Bi site, but had gaps in lower forms with two."]}, "run_times": {"this_property": ["r²SCAN single point with electric field gradients, 2 runs (27 atoms): 14 s (243 k-points) and 24 s (360 k-points) on 16 vCPUs (Intel Xeon).", "r²SCAN single point (27 atoms, 360 k-points): 37 s on 16 vCPUs (Intel Xeon).", "Together these used 20 vCPU-minutes."]}}